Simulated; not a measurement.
{"formula": "Sc6BSe5", "space_group": "C2/m", "property": "optical response and colour of a metal", "method": {"name": "r²SCAN", "program": "dft", "known_error": "In our tests on 21 metals, its reflectance near 633 nm missed the measured one by 4 percentage points in the median, but by 19 to 28 in copper, TiN and AuAl₂, and in an earlier test by 38 in VN."}, "notes": ["The spectrum is that of independent particles, without local fields or spin–orbit coupling. The free electrons' damping isn't calculated, but taken as 0.1 eV. The transitions between bands are smeared by 0.1 eV, and their lifetimes, which would smooth peaks and dips, are left out.", "A reflectance is a flat surface's at normal incidence, and the colour is that of its mirror reflection in daylight. They and ε are means over polarisations. The film is free-standing and has that mean ε, and the sunlight is AM1.5G. The sphere is far smaller than the wavelength, and a value for a range is a mean over photon energy. The dip is the lowest clear local minimum from 390 to 750 nm, and its place is only rough.", "The lowest plasmon is taken as the first energy at which ε₁ rises through zero with an ε₂ under 2, or under 5 if that zero is sharp. The strongest peak of energy loss can lie far higher. Over 8 eV ε₁ often grazes zero, so the plasmon can be many eV wide, and another zero could have counted. Its energy hasn't been tested against measurement."], "values": {"unscreened_plasma_energy_of_free_electrons_eV": 3.54, "least_unscreened_plasma_energy_over_polarisations_eV": 3.43, "polarisation_of_plasmon_and_onset": "none, as they are those of the mean ε", "lowest_plasmon_eV": 18.23, "interband_onset_eV": null, "reflectance_percent": {"450 nm": 26, "550 nm": 26, "633 nm": 33, "650 nm": 33}, "permittivity_at_633_nm": {"ε1": 4.5, "ε2": 8.3}, "dip_in_reflectance": {"wavelength_nm": 420, "reflectance_percent": 23}, "interband_ε2": {"0.5 eV": 13, "0.75 eV": 5.6, "1 eV": 8.2, "1.25 eV": 4.3, "1.5 eV": 3.4, "2 eV": 7.9, "3 eV": 4.3, "5 eV": 7.6}, "colour_CIELAB": {"L*": 59, "a*": 6, "b*": 3, "C*": 7}, "sunlight_absorbed_by_an_opaque_piece_percent": 64, "daylight_through_a_10_nm_film_percent": 55, "width_of_hyperbolic_range_eV": 0.0, "absorption_of_a_small_sphere_in_water_um2_per_um3": {"400 to 700 nm": 15, "700 to 1350 nm": 13}, "mean_interband_ε2_from_800_to_2500_nm": 6.2}, "structure": {"cell": {"a": 6.621, "b": 11.439, "c": 6.603, "beta": 109.48}, "sites": [["Sc", "4i", 0.2186, 0, 0.7725], ["Sc", "8j", 0.2223, 0.1478, 0.2246], ["B", "2a", 0, 0, 0], ["Se", "2d", 0, 0.5, 0.5], ["Se", "4g", 0, 0.3343, 0], ["Se", "4h", 0, 0.1736, 0.5]], "relaxed_in": "r²SCAN", "starting_structure": "a guess, made by putting other elements into another crystal's structure, and relaxing or resizing it with learned potentials"}, "ground_state": {"method": "r²SCAN", "program": "dft", "energy_above_hull_meV_per_atom": 0, "magnetic_order": "none"}, "notes_on_the_results": {"notes": ["The free electrons' plasma energy is 3.54 eV (3.6 along b, 3.6 at 41° from a and 3.4 at 22° from c). The mean ε₁ first rises through zero at 1.32 eV, but with an ε₂ of 4.5 that is too damped to count as a plasmon. With such a loss a zero counts only if its width is under a fifth of its energy, and this one's width is 0.47 eV. The lowest zero that is sharp, or has little loss, is the plasmon at 18.23 eV.", "Up to 8 eV, the mean ε₂ of the transitions between bands has local peaks of 8.1 at 2.0 eV and 9.8 at 4.6 eV. It is already over 1 at 0.3 eV, the lowest energy that is looked at, so no onset is given. A clear window, in which it stays under 1 just above the plasmon, is looked for only where the plasmon lies under 5 eV.", "Between 0.5 and 5 eV, a small sphere of it in water absorbs with its most prominent peak at 1.24 eV, where its cross-section for each volume is 23 μm² per μm³ and ε is −2.5 + 5.1i for the polarisation that absorbs most. By 5 eV that cross-section has risen further, to 43. The sphere's plasmon needs ε₁ near −3.5 and a small ε₂.", "From 6.42 eV to 7.45 eV, ε₁ is negative for one polarisation and positive for another, and that is the widest of several such stretches. But to count as hyperbolic it has to be larger in size than ε₂ in both, and no such range is 0.05 eV wide. Within that stretch it comes nearest at 7.00 eV, where ε is −0.41 + 6.2i nearly perpendicular to the ab plane and 0.39 + 5.9i at 4° from a."]}, "run_times": {"this_property": ["r²SCAN single point with independent-particle optics (12 atoms, 294 k-points, 174 bands, k·p interpolation between the k-points): 74 s on 16 vCPUs (AMD EPYC)."]}}